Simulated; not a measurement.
{"material": "amorphous Si₄₇H₂₉N₁₈C₆ at 2.487 g/cm³", "nominal_atomic_percent": {"C": 6.0, "H": 29.0, "N": 18.0, "Si": 47.0}, "how_its_cells_were_made": "Learned potentials (NEPs) cooled 6 melts of about 126 atoms (starting temperature 3100 to 3600 K) at 6.7 to 28 K/ps, at the stated density. Of several coolings of each, the amorphous one of lowest energy was annealed by the learned potential PET-MAD. The amorphous ones were 6 from NEP89. VASP, in r²SCAN+rVV10 without spin, then relaxed each glass's atoms at 0 K. Springs hindered gas molecules from forming while it was hot. The density is an input. So fast a quench leaves far more dangling bonds than a real film has, and the composition may really crystallise or unmix.", "remarks": ["Some of these results are doubtful; see the notes after them."], "cell": "Number 4 of 6. One cell's values scatter about the glass's.", "atoms_in_the_cell": {"C": 7, "H": 36, "N": 22, "Si": 58}, "structure": {"method": "A learned potential's quench, last relaxed in r²SCAN+rVV10 by our DFT code.", "cubic_cell_side_angstrom": 11.116, "positions_angstrom": {"C": [[3.46, 10.28, 8.31], [1.2, 8.74, 4.59], [6.24, 10.74, 9.29], [1.7, 7.67, 8.88], [5.58, 9.28, 2.3], [7.11, 10.5, 10.54], [1.17, 9.02, 6.08]], "H": [[6.43, 8.32, 4.68], [9.63, 9.8, 0.75], [10.58, 10.71, 5.63], [7.76, 7.03, 5.93], [8.18, 10.6, 10.3], [5.49, 6.78, 2.84], [9.59, 6.95, 8.47], [4.04, 5.63, 7.45], [3.93, 5.39, 1.53], [4.0, 2.59, 6.2], [0.51, 3.45, 1.9], [1.15, 4.44, 5.97], [0.7, 7.79, 4.33], [3.55, 9.79, 7.35], [5.88, 0.66, 9.18], [6.29, 9.09, 1.5], [1.85, 9.83, 6.34], [5.98, 8.82, 3.19], [0.87, 5.16, 8.35], [7.66, 9.38, 3.16], [3.21, 3.25, 1.22], [9.19, 8.93, 6.46], [9.97, 6.97, 2.64], [7.7, 6.18, 2.54], [1.25, 3.62, 0.15], [1.15, 0.54, 6.48], [4.7, 8.73, 2.05], [0.22, 0.15, 7.96], [2.74, 7.99, 9.0], [1.79, 1.35, 8.19], [7.0, 9.46, 10.86], [0.18, 9.34, 6.41], [0.64, 9.5, 4.03], [2.44, 10.2, 8.66], [3.64, 0.24, 8.17], [3.93, 0.56, 6.35]], "N": [[10.29, 9.28, 9.18], [1.49, 9.93, 10.87], [3.36, 7.11, 3.34], [1.39, 5.86, 1.67], [6.38, 10.42, 6.29], [9.56, 7.85, 2.34], [5.16, 7.87, 6.85], [5.13, 8.03, 9.52], [3.38, 7.63, 0.53], [2.65, 9.64, 2.33], [4.17, 10.27, 11.09], [8.5, 7.78, 10.68], [2.58, 1.42, 10.72], [3.94, 0.93, 1.98], [8.72, 11.11, 7.75], [2.44, 0.56, 4.29], [7.58, 8.63, 8.18], [4.03, 9.43, 4.89], [5.33, 0.58, 4.16], [6.2, 6.46, 0.41], [1.08, 0.78, 1.83], [0.02, 7.7, 0.09]], "Si": [[0.97, 4.57, 2.75], [5.58, 3.98, 8.36], [0.39, 6.03, 0.26], [1.15, 0.52, 0.08], [5.55, 9.0, 5.63], [4.04, 5.88, 4.42], [5.94, 2.44, 0.01], [6.98, 0.58, 0.89], [1.44, 1.49, 5.41], [3.9, 0.02, 5.0], [9.84, 10.82, 4.35], [2.89, 9.3, 0.65], [10.74, 6.28, 6.19], [2.43, 0.2, 2.64], [9.06, 4.81, 6.92], [9.02, 7.74, 5.6], [4.71, 6.87, 10.72], [8.59, 1.66, 5.02], [2.36, 3.12, 10.41], [6.33, 5.9, 2.03], [2.88, 8.69, 3.8], [9.02, 1.34, 1.43], [2.97, 6.5, 1.78], [8.31, 4.11, 4.64], [1.56, 7.48, 7.02], [7.26, 5.54, 8.44], [7.3, 2.66, 9.22], [10.17, 1.25, 10.54], [6.46, 0.88, 5.44], [0.62, 8.71, 9.98], [3.81, 4.84, 9.8], [9.41, 4.88, 0.55], [1.58, 2.81, 8.25], [10.37, 3.14, 7.85], [8.94, 8.83, 3.61], [3.8, 6.78, 6.53], [2.31, 3.49, 6.18], [4.72, 9.73, 9.53], [10.78, 1.07, 2.8], [2.86, 3.94, 3.98], [5.49, 2.95, 6.28], [1.67, 5.85, 9.4], [8.47, 3.46, 2.21], [10.11, 10.92, 8.71], [4.02, 2.73, 2.37], [10.49, 4.95, 4.34], [4.1, 0.88, 0.15], [5.48, 0.02, 2.54], [6.2, 7.57, 8.2], [9.67, 8.31, 0.72], [8.98, 8.16, 9.07], [8.6, 1.7, 7.38], [7.73, 6.22, 10.7], [6.14, 3.61, 2.31], [7.24, 10.26, 7.81], [9.45, 3.36, 9.95], [6.01, 4.48, 4.59], [10.75, 2.6, 4.54]]}}, "density": {"method": "It's an input.", "g_per_cm3": 2.49}, "pressure": {"method": "The static pressure at that density, in r²SCAN+rVV10 by our DFT code.", "known_error": "It was within 1.5 GPa of VASP's in 19 films. It depends on the quench, and isn't a prediction of a deposited film's stress.", "gpa": 6.2}, "thermal_conductivity": {"method": "Calculated by the harmonic theory of Allen and Feldman, in r²SCAN+rVV10 without spin, by our plane-wave PAW DFT code. That relaxed the cell's atoms again at its volume, to 0.003 eV/Å, and found its force constants by perturbation theory, at 500 eV and the k-point (¼, ¼, ¼). They were interpolated to 4×4×4 wavevectors. The long-ranged forces of the Born charges are left out in this cell, where the filled and empty levels at that k-point, which may be a defect's, lie within 0.5 eV, and the levels there are smeared by 0.05 eV. A mode's diffusivity sums its couplings to the others by the heat flux, and we gave that sum's delta function a Gaussian's standard deviation of 1.4 meV, which is four spacings of the lower half of the modes. The modes have Bose–Einstein statistics, and the structure is frozen at every temperature. Anharmonicity, the long free paths of sound waves, any electrons' heat and a film's interfaces are left out.", "known_error": "It failed its check, and can read far too low. For 17 films of silicon nitride, silicon and carbon at room temperature, it gave a median 0.7 of the measured value, and 0.4 to 1.0 for eight in ten. It told them apart no better than one constant does. Hydrogenated silicon came out at a third of the measured value, and a bulk diamond-like carbon at under a tenth. Three carbon films read 0.8 to 1.5 at room temperature, and 0.4 to 0.9 at 100 K.", "cautions": ["Some of these results are doubtful; see the notes after them."], "at_300_k_w_per_m_k": 0.778, "along_x_y_and_z_at_300_k_w_per_m_k": [0.809, 0.674, 0.852], "by_temperature_w_per_m_k": {"100 K": 0.396, "150 K": 0.557, "200 K": 0.661, "250 K": 0.73, "300 K": 0.778, "400 K": 0.837, "500 K": 0.87, "600 K": 0.89}, "notes_on_the_results": {"cautions": ["In this cell, halving or doubling the Gaussian changes the value at 100 K by 10%."]}}, "notes_on_the_results": {"remarks": ["The cells together hold free molecules, which a real film might lose: 2 CH4."]}, "run_times": ["r²SCAN+rVV10 relaxation, perturbation theory and Allen–Feldman sums in our DFT code (123 atoms): 609 s on 16 vCPUs (AMD EPYC)."]}